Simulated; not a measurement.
{"formula": "CuInCr4S8", "space_group": "F-43m", "property": "dielectric response", "method": {"name": "r²SCAN finite displacements for the vibrations and the Born charges, by forces and Berry phases, and PBEsol+U (U = 2.8 eV on Cr) perturbation theory for the electronic permittivity, at 0 K, in its magnetic order and averaged over that order's domains", "program": "dft", "known_error": "In our tests on magnetic insulators, nearly all with a U, PBEsol's electronic permittivity on its own structures was typically 17% above the measured one (17 crystals, whose mean errors ran from 5 to 40%), and in CrN, where it stood in as it does here, both permittivities were about 35% above those of one measured film."}, "notes": ["The indices and the reflectance, at normal incidence, hold well below the gap and above the vibrations, and the polarisability is by Clausius and Mossotti's relation.", "Tensors have x along a and y in the plane of a and b, and a Born tensor is that of the atom at its site's listed position, with a row for each direction of the field. An element's sites are numbered in the structure's order.", "The listed frequencies are harmonic, at Γ and transverse, with each degenerate set given once. Stability away from Γ wasn't calculated.", "The static permittivity is for a cell that keeps its shape, so it leaves out any part from a piezoelectric strain.", "The remaining notes are on the crystal's structure and ground state.", "r²SCAN can choose the wrong magnetic order, or give one to a crystal that really has none."], "caution": "Some of these results are doubtful; see the notes after them.", "structure": {"cell": {"a": 10.073}, "sites": [["Cu", "4a", 0, 0, 0], ["In", "4c", 0.25, 0.25, 0.25], ["Cr", "16e", 0.6304, 0.6304, 0.6304], ["S", "16e", 0.3897, 0.3897, 0.3897], ["S", "16e", 0.8676, 0.8676, 0.8676]], "relaxed_in": "r²SCAN", "starting_structure": "a calculated one from the Materials Cloud three-dimensional crystals database, as copied in the data set Massive Atomic Diversity"}, "values": {"static_permittivity": 13.0, "electronic_permittivity": 10.8, "ionic_permittivity": 2.26, "refractive_index": 3.28, "principal_refractive_indices": [3.281, 3.281, 3.281], "birefringence": 0.0, "reflectance_below_the_gap": 0.284, "electronic_polarisability_Å3_per_formula_unit": 46.7, "static_permittivity_tensor": [[13.0, 0, 0], [0, 13.0, 0], [0, 0, 13.0]], "electronic_permittivity_tensor": [[10.8, 0, 0], [0, 10.8, 0], [0, 0, 10.8]], "born_charges_e": [{"site": "Cu", "mean": 0.49}, {"site": "In", "mean": 3.19}, {"site": "Cr", "mean": 2.14, "tensor": [[2.14, 0.69, 0.69], [0.69, 2.14, 0.69], [0.69, 0.69, 2.14]]}, {"site": "S1", "mean": -1.77, "tensor": [[-1.77, -0.1, -0.1], [-0.1, -1.77, -0.1], [-0.1, -0.1, -1.77]]}, {"site": "S2", "mean": -1.28, "tensor": [[-1.28, 0.29, 0.29], [0.29, -1.28, 0.29], [0.29, 0.29, -1.28]]}], "infrared_active_frequencies_cm-1": [107, 116, 223, 290, 326, 353, 383], "permittivity_that_each_adds": [0.25, 0.03, 0.03, 0.23, 1.38, 0.03, 0.31], "other_optical_frequencies_cm-1": [138, 199, 237, 255, 278, 303, 303, 375, 402], "highest_polar_longitudinal_frequency_cm-1": 391}, "ground_state": {"method": "r²SCAN", "program": "dft", "energy_above_hull_meV_per_atom": 0, "magnetic_order": "antiferromagnetic"}, "notes_on_the_results": {"notes": ["Perturbation theory here doesn't take r²SCAN with spin, so the electronic permittivity is PBEsol+U's, on the same structure. HSE06 gave no electronic permittivity. The response to a field didn't converge with the k-points of our usual mesh, and no finer one was run. So PBEsol stood in for HSE06, with a U of 2.8 eV on Cr. In our tests PBEsol+U's value was 8 to 34% above HSE06's in seven magnets, and 81% in one with a narrow gap, so it doesn't compare well with another crystal's in HSE06.", "Of the 2.26 that the ions add to the mean permittivity, 1.38 comes from the vibration at 326 cm⁻¹ (kinetic energy 52% S and 48% Cr), 0.31 from that at 383 cm⁻¹ (71% S and 26% Cr) and 0.25 from that at 107 cm⁻¹ (63% In, 18% S and 12% Cr). The polar vibrations' mean frequency, weighted by what each adds and taken over inverse squares, is 230 cm⁻¹.", "The lowest optical vibration's kinetic energy is 63% In, 18% S and 12% Cr, and the highest one's 99% S.", "With so narrow a gap the electronic permittivity can be far off.", "For comparison, the crystal was relaxed again and calculated wholly in PBEsol, with a U of 2.8 eV on Cr. Its volume there is 1.4% smaller. That gives a mean electronic permittivity of 10.82 and a static one of 12.6, with the lowest vibration at 104 cm⁻¹. That relaxation, and any run in PBEsol with phonons or Berry phases, count in this record's times, but not in its values.", "The remaining notes are on the crystal's structure and ground state.", "In its magnetic order, a distortion strains the crystal by up to 0.3% and shifts atoms by up to 0.01 Å, which is averaged out in the structure that is given.", "Without a U, the gap in r²SCAN of a compound with moments on an open d shell can be several times too narrow."]}, "run_times": {"this_property": ["r²SCAN finite-difference Γ-point phonons with their ground state (28 atoms, 75 k-points, spin-polarised): 27 min on 16 vCPUs (AMD EPYC).", "r²SCAN single point with Berry-phase polarisation, 17 runs (28 atoms, 144 k-points, spin-polarised): 4.2 to 9.8 min each on 16 vCPUs (AMD EPYC), summing to 2.1 h.", "HSE06 single point (28 atoms, 3×3×3 k-mesh, spin-polarised): 7.5 min on 16 vCPUs (Intel Xeon).", "HSE06 DFPT permittivity and Born charges with their ground state (28 atoms, 3×3×3 k-mesh, spin-polarised): 94 min on 32 vCPUs (AMD EPYC).", "PBEsol+U single point, 3 runs (28 atoms, spin-polarised): from 58 s (36 k-points) to 2.1 min (72 k-points) on 4 vCPUs (AMD EPYC), summing to 5.1 min.", "PBEsol+U single point (28 atoms, 128 k-points, spin-polarised): 50 s on 16 vCPUs (AMD EPYC).", "PBEsol+U single point with band energies, 6 runs (28 atoms, 72 k-points, spin-polarised): from 50 s (bands at 5 k-points) to 2.5 min (bands at 45 k-points) on 16 vCPUs, summing to 8.3 min.", "PBEsol+U DFPT permittivity and Born charges with their ground state (28 atoms, 75 k-points, 384-point k-mesh for the field's response in a reduced basis, spin-polarised): 6.4 min on 32 vCPUs (AMD EPYC).", "PBEsol+U relaxation (28 atoms, 36 k-points, spin-polarised, 4 steps): 1.7 min on 16 vCPUs (Intel Xeon).", "PBEsol+U DFPT Γ-point phonons, permittivity and Born charges with their ground state (28 atoms, 75 k-points, 384-point k-mesh for the field's response in a reduced basis, spin-polarised): 50 min on 32 vCPUs (AMD EPYC).", "Together these used 126 vCPU-hours."]}}